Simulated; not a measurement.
{"formula": "Mn2O(PO4)", "space_group": "P-1", "property": "refractive index and optical absorption", "method": {"name": "r²SCAN+U by independent particles, moved to HSE06's gap, without excitons, local fields, phonons or spin–orbit coupling", "program": "dft", "known_error": "We have no test on magnets, and in our tests on 54 other crystals with direct gaps over 1.2 eV, it missed the refractive index measured below the gap by 3% on average."}, "notes": ["The onsets share the error of HSE06's gap. In our tests on 44 magnetic insulators of 3d metals, HSE06 missed the measured gap, mostly an edge of absorption, by 0.7 eV on average, and was usually too wide.", "The remaining notes are on the crystal's structure and ground state.", "In our tests on oxides, the gap in r²SCAN with a U missed measured ones by 0.5 eV on average, and was about as often too wide as too narrow.", "r²SCAN+U can choose the wrong magnetic order, or give one to a crystal that really has none."], "caution": "Some of these results are doubtful; see the notes after them.", "structure": {"cell": {"a": 6.098, "b": 7.302, "c": 8.474, "alpha": 74.4, "beta": 88.14, "gamma": 80.71}, "sites": [["Mn", "2i", 0.0251, 0.3289, 0.2949], ["Mn", "2i", 0.1445, 0.8884, 0.3775], ["Mn", "2i", 0.3066, 0.137, 0.0474], ["Mn", "2i", 0.4635, 0.7128, 0.6985], ["P", "2i", 0.2167, 0.6966, 0.0662], ["P", "2i", 0.2907, 0.2889, 0.6634], ["O", "2i", 0.017, 0.7077, 0.9585], ["O", "2i", 0.0759, 0.2886, 0.5681], ["O", "2i", 0.1495, 0.8642, 0.6081], ["O", "2i", 0.1841, 0.8655, 0.1489], ["O", "2i", 0.2412, 0.5065, 0.2069], ["O", "2i", 0.248, 0.4803, 0.7182], ["O", "2i", 0.2704, 0.1265, 0.3022], ["O", "2i", 0.3269, 0.1171, 0.814], ["O", "2i", 0.4258, 0.7073, 0.9616], ["O", "2i", 0.4931, 0.2855, 0.553]], "relaxed_in": "r²SCAN+U (U = 1.7 eV on Mn)", "starting_structure": "a calculated one from the Materials Project"}, "values": {"refractive_index_at_long_wavelengths": 1.98, "electronic_permittivity": 3.92, "refractive_index_at_589_nm": 2.29, "refractive_index_at_589_nm_by_polarisation": {"at 16° from c": 1.8, "at 19° from a": 2.36, "at 33° from b": 2.64}, "birefringence_at_long_wavelengths": 0.204, "birefringence_at_589_nm": 0.838, "abbe_number": null, "onset_of_direct_absorption_at_1_per_μm_eV": 1.84, "onset_above_band_gap_eV": 0.03, "onset_of_direct_absorption_at_10_per_μm_eV": 2.12, "direct_absorption_at_589_nm_per_μm": 7.4, "efficiency_of_an_ideal_solar_cell_0.5_μm_thick_by_direct_absorption_percent": 24.5}, "ground_state": {"method": "r²SCAN+U", "program": "dft", "energy_above_hull_meV_per_atom": 0, "magnetic_order": "antiferromagnetic"}, "notes_on_the_results": {"notes": ["Every transition is moved up by 1.17 eV, which makes the least direct gap 1.81 eV, as in HSE06. That is also its band gap.", "The transition across r²SCAN+U's least direct gap is forbidden or nearly so: its Kane energy 2|p|²/m is under 0.01 eV. No transition at that point up to 3.0 eV higher has a mean Kane energy of 1 eV.", "Some polarisation reaches 1 per μm at 1.82 eV, and at 2.10 eV all of them do, a spread of 0.28 eV. The first polarisation lies at 31° from c and the last at 36° from b, 57° apart.", "Up to 9 eV, the mean ε₂, smoothed by 0.1 eV, has 5 peaks, of which the lowest in energy and the most prominent are 1.2 at 2.1 eV, 2.7 at 2.6 eV, 1.1 at 3.3 eV and 1.3 at 4.7 eV.", "Light of 589 nm lies above the direct gap, so the index there is the real part of a complex one, which we haven't tested and which can change fast with the wavelength. The mean index rises by 0.3019 from 656 to 486 nm, for an Abbe number of 4.3, which doesn't count, since the crystal absorbs at or near those wavelengths.", "Sunlight (AM1.5G) offers 19.5 mA/cm² above the band gap of 1.81 eV, of which a film 500 nm thick on a mirror, with no reflection at its front, absorbs 17.7. With only the radiative loss of a perfect absorber with that gap, a film's efficiency would be 24.5%. That is as uncertain as the absorption near the edge.", "The shift exceeds the gap that it corrects, so the strength of the absorption near the edge is uncertain. Where that absorption is strong, the index is uncertain too, even at long wavelengths. In a magnet one shift for all transitions is crude, and those within an ion's own shell, which colour many such crystals, are missing."]}, "run_times": {"this_property": ["HSE06 single point with band energies (64 atoms, 8 k-points, bands at 4 k-points, spin-polarised): 1.7 min on 32 vCPUs (Intel Xeon).", "r²SCAN+U single point with independent-particle optics (64 atoms, 72 k-points, 506 bands, k·p interpolation between the k-points, spin-polarised): 16 min on 16 vCPUs (Intel Xeon).", "r²SCAN+U single point with independent-particle optics (64 atoms, 72 k-points, 1 k-point for the optics, 158 empty bands, spin-polarised): 14 min on 16 vCPUs (Intel Xeon).", "Together these used 8.8 vCPU-hours."]}}